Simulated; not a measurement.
{"formula": "NaTlTcF6", "space_group": "P-31c", "property": "relaxed structure and formation energy", "method": {"name": "r²SCAN", "program": "our DFT code", "known_error": "On oxides and halides in our tests, it missed measured formation enthalpies by 0.07 eV per atom and volumes by 1% on average. Its competing phases and elements may have used any of our builds. Put on one zero, their energies agreed within 0.13 meV per atom in nine of ten, but about one magnetic run in fifty ended in another state."}, "notes": ["A learned potential took the relaxation's first steps, and DFT finished it. No distortion of lower symmetry was looked for, except any that an order of spins or orbitals brings, so the crystal may be unstable against one.", "The values with spin–orbit coupling rest on a further run, with no atom moved and the spins started along c. All the others leave it out. In our tests on six compounds, our DFT code and VASP differed by 0.01 eV per atom on average in the coupling's effect on the formation energy.", "The hull is built from a list of measured and predicted phases of these elements, in the same method. Most of those were relaxed by a learned potential and then loosely by DFT, which in a few left the potential's cell as it was.", "In our tests the cohesive energies of 22 transition metals missed by 0.4 eV per atom on average, and a compound carries its elements' errors in proportion.", "Without spin–orbit coupling, which lowers free atoms of Tl, Pb, Bi and Po, the cohesive energy is too high.", "The density takes Tc's mass number as 98.", "The formation energy is relative to bcc Na, hcp Tl, hcp Tc and F₂ molecules.", "Our list of phases has no other structure of this formula, so none was compared.", "Technetium has no stable isotope, so this crystal is radioactive.", "r²SCAN can choose the wrong magnetic order, or give one to a crystal that really has none."], "caution": "Some of these results are doubtful; see the notes after them.", "structure": {"cell": {"a": 5.737, "c": 11.509}, "sites": [["Na", "2c", "1/3", "2/3", 0.25], ["Tl", "2b", 0, 0, 0], ["Tc", "2d", "2/3", "1/3", 0.25], ["F", "12i", 0.0461, 0.3937, 0.6549]], "relaxed_in": "r²SCAN", "before_relaxation": {"source": "a calculated one from the Alexandria database", "space_group": "P-31c", "cell": {"a": 5.882, "c": 11.357}, "sites": [["Na", "2c", "1/3", "2/3", 0.25], ["Tl", "2b", 0, 0, 0], ["Tc", "2d", "2/3", "1/3", 0.25], ["F", "12i", 0.0481, 0.3967, 0.6527]]}}, "values": {"formation_energy_eV_per_atom": -2.541, "energy_above_hull_meV_per_atom": 25, "cohesive_energy_eV_per_atom": 4.17, "band_gap_eV": 2.83, "gap_is_direct": false, "least_direct_gap_eV": 2.85, "density_g_per_cm3": 4.45, "volume_Å3_per_atom": 18.22, "magnetic_order": "antiferromagnetic", "kind_of_order_is_decided_in_this_method": false, "net_moment_μB_per_formula_unit": 0.0, "formation_energy_with_spin_orbit_eV_per_atom": -2.517, "band_gap_with_spin_orbit_eV": 2.74, "dimensions_of_bonding": 3, "is_polar": false, "nearest_neighbours_Å": {"Tc–F": 1.95, "Na–F": 2.3, "Tl–F": 2.78}, "neighbours": {"Na": "6 F at 2.30 Å", "Tl": "6 F at 2.78 Å [TlF₆ octahedron, angles 83 to 97°]", "Tc": "6 F at 1.95 Å [TcF₆ octahedron]", "F": "1 Tc at 1.95 Å, 1 Na at 2.30 Å and 1 Tl at 2.78 Å"}, "shortest_distances_of_other_pairs_Å": {"Na–Tc": 3.31}, "lowest_mixture_of_other_formulas": [{"formula": "Na2TcF6", "space_group": "P4_2/mnm", "share_of_atoms": 0.5, "formation_energy_eV_per_atom": -2.798, "structure_is_from": "OQMD"}, {"formula": "Tl2TcF6", "space_group": "P-3m1", "share_of_atoms": 0.5, "formation_energy_eV_per_atom": -2.334, "structure_is_from": "OQMD"}], "energy_above_that_mixture_meV_per_atom": 25}, "notes_on_the_results": {"notes": ["The lowest orders that were compared lie within 1 meV per magnetic atom of each other, so in this method the crystal would order only below about 10 K, if at all, unless other pairs of spins couple more strongly.", "Through its 6 F, Na shares edges with 3 Tc, and corners with 6 Tl. Through its 6 F, Tl shares corners with 6 Na and 6 Tc. Through its 6 F, Tc shares edges with 3 Na, and corners with 6 Tl.", "The magnetic order is undecided, since the lowest states are too close to rank with confidence.", "The gap depends on the order: in r²SCAN and on the same k-points, another state, with a net moment of 3.0 μB per formula unit, has a gap that is 0.17 eV narrower.", "The band gap is indirect, from a point near k = (0.66, −0.33, 0.13) to L. The least direct gap lies at a point near k = (0.66, −0.33, 0.13). Here k is in the reciprocal axes of the conventional cell.", "Without a U, the gap in r²SCAN of a compound with moments on an open d shell can be several times too narrow."]}, "run_times": {"relaxation_and_ground_state": ["The learned potential PET-MAD, first guess at the structure, which DFT may not use (18 atoms): 11 s on 4 vCPUs (AMD EPYC).", "Our DFT code, r²SCAN single point, 4 runs (18 atoms, 32 k-points): from 6 s (light settings) to 20 s (spin-polarised, light settings) on 4 vCPUs (Intel Xeon), summing to 62 s.", "Our DFT code, r²SCAN single point, 4 runs (36 atoms, 16 k-points, spin-polarised, light settings): 11 to 23 s each on 16 vCPUs (Intel Xeon), summing to 63 s.", "Our DFT code, r²SCAN relaxation, 3 runs (18 atoms, spin-polarised): from 9 s (32 k-points, 5 steps) to 26 s (150 k-points, 2 steps) on 16 vCPUs, summing to 50 s.", "Our DFT code, r²SCAN single point with band energies, 2 runs (18 atoms, 150 k-points, spin-polarised): 23 s (bands at 31 k-points) and 29 s (bands at 40 k-points) on 16 vCPUs (Intel Xeon).", "Our DFT code, r²SCAN single point with band energies (18 atoms, 32 k-points, bands at 10 k-points, spin-polarised): 18 s on 4 vCPUs (Intel Xeon).", "Our DFT code, r²SCAN+SOC single point with band energies (18 atoms, 32 k-points, bands at 10 k-points): 26 s on 16 vCPUs (Intel Xeon).", "Together these used 57 vCPU-minutes."]}}